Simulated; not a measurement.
{"formula": "Ag2CuAlO4", "space_group": "P2/m", "property": "relaxed structure and formation energy", "method": {"name": "r²SCAN+U (U = 3 eV on Cu)", "program": "dft", "known_error": "On oxides, oxysalts and halides of mono- and divalent Cu in our tests, each left out of the fit of its elements' energies, it missed measured formation enthalpies by 0.02 eV per atom on average. Its competing phases and elements may have used one too. Put on one zero, their energies agreed within 0.13 meV per atom in nine of ten, but about one magnetic run in fifty ended in another state."}, "notes": ["A learned potential took the relaxation's first steps, and DFT finished it. No distortion of lower symmetry was looked for, except any that an order of spins or orbitals brings, so the crystal may be unstable against one.", "The hull is built from a list of measured and predicted phases of these elements, in the same method. Most of those were relaxed by a learned potential and then loosely by DFT, which in a few left the potential's cell as it was.", "The energies of the metals with a U, and of O₂, F₂ and Cl₂, each have a shift that is fitted to measured formation enthalpies.", "A label such as Ag1 counts that element's sites, in the structure's order.", "The formation energy is relative to fcc Ag, Cu's fitted energy, fcc Al and O₂'s fitted energy.", "Our list of phases has no other structure of this formula, so none was compared.", "Its gap is called direct or indirect in the zone of the magnetic cell, which is twice as large as the crystal's primitive cell and folds its bands.", "In our tests on ten oxides and oxychlorides of divalent Cu, the gap in r²SCAN with a U missed measured ones by 0.4 eV on average, and was from 1.0 too narrow to 0.4 too wide.", "r²SCAN+U can choose the wrong magnetic order, or give one to a crystal that really has none.", "Where Cu is beyond divalent, the gap and the moments can be false: r²SCAN with a U gave both to LaCuO₃, whose films are paramagnetic metals (Wang et al., arXiv:2504.07369, 2025)."], "values": {"formation_energy_eV_per_atom": -1.38, "energy_above_hull_meV_per_atom": 9, "band_gap_eV": 0.47, "gap_is_direct": false, "least_direct_gap_eV": 0.9, "density_g_per_cm3": 6.77, "volume_Å3_per_atom": 11.34, "magnetic_order": "antiferromagnetic", "kind_of_order_is_decided_in_this_method": true, "net_moment_μB_per_formula_unit": 0.0, "dimensions_of_bonding": 3, "is_polar": false, "nearest_neighbours_Å": {"Al–O": 1.9, "Cu–O": 1.99, "Ag–O": 2.08}, "neighbours": {"Ag1": "2 O at 2.08 Å (180° apart) and 6 Ag at 2.92 Å", "Ag2": "2 O at 2.09 Å (180° apart) and 6 Ag at 2.92 Å", "Cu": "6 O (4 at 1.99 and 2 at 2.01 Å) [CuO₆ octahedron, angles 81 to 99°]", "Al": "6 O (2 at 1.90 and 4 at 1.92 Å) [AlO₆ octahedron, angles 81 to 99°]", "O1": "1 Al at 1.90 Å, 2 Cu at 1.99 Å and 1 Ag at 2.08 Å", "O2": "2 Al at 1.92 Å, 1 Cu at 2.01 Å and 1 Ag at 2.09 Å"}, "shortest_distances_of_other_pairs_Å": {"Cu–Cu": 2.92, "Al–Al": 2.92, "Cu–Al": 2.92, "Ag–Cu": 3.5, "Ag–Al": 3.5}, "lowest_mixture_of_other_formulas": [{"formula": "AgAlO2", "space_group": "P6_3/mmc", "share_of_atoms": 0.5, "formation_energy_eV_per_atom": -2.256, "structure_is_from": "the Materials Project"}, {"formula": "AgO", "space_group": "P2_1/c", "share_of_atoms": 0.25, "formation_energy_eV_per_atom": -0.23, "structure_is_from": "the Materials Project"}, {"formula": "CuO", "space_group": "C2/c", "share_of_atoms": 0.25, "formation_energy_eV_per_atom": -0.813, "structure_is_from": "the Materials Project"}], "energy_above_that_mixture_meV_per_atom": 9}, "structure": {"cell": {"a": 5.069, "b": 2.918, "c": 6.365, "beta": 105.39}, "sites": [["Ag", "1a", 0, 0, 0], ["Ag", "1e", 0.5, 0.5, 0], ["Cu", "1f", 0, 0.5, 0.5], ["Al", "1g", 0.5, 0, 0.5], ["O", "2m", 0.1268, 0, 0.3389], ["O", "2n", 0.3993, 0.5, 0.66]], "relaxed_in": "r²SCAN+U (U = 3 eV on Cu)", "before_relaxation": {"source": "a calculated one, made by putting other elements into a structure from the Materials Project or the Crystallography Open Database and relaxing it with the learned potential PET-OMat", "space_group": "P2/m", "cell": {"a": 5.151, "b": 2.964, "c": 6.408, "beta": 105.87}, "sites": [["Ag", "1a", 0, 0, 0], ["Ag", "1e", 0.5, 0.5, 0], ["Cu", "1f", 0, 0.5, 0.5], ["Al", "1g", 0.5, 0, 0.5], ["O", "2m", 0.1277, 0, 0.3391], ["O", "2n", 0.4026, 0.5, 0.6603]]}}, "notes_on_the_results": {"notes": ["Occupations of the d shells' natural orbitals, out of 1 for each spin, with U = 3 eV on Cu: Cu, majority 1.00 × 3, 0.99 × 2 and minority 1.00 × 2, 0.99, 0.59, 0.55."]}, "run_times": {"relaxation_and_ground_state": ["The learned potential PET-MAD, first guess at the structure, which DFT may not use (8 atoms): 10 s on 4 vCPUs (AMD EPYC).", "r²SCAN+U single point, 15 runs (8 atoms): from 9 s (96 k-points, spin-polarised) to 19 s (320 k-points, spin-polarised, light settings) on 4 vCPUs (AMD EPYC), summing to 3.4 min.", "r²SCAN+U single point, 12 runs (spin-polarised): from 11 s (16 atoms, 168 k-points, light settings) to 32 s (16 atoms, 480 k-points) on 16 vCPUs (AMD EPYC), summing to 3.6 min.", "r²SCAN+U search for the lowest filling of the orbitals (8 atoms, 30 k-points, spin-polarised, light settings): 8 s on 4 vCPUs (AMD EPYC).", "r²SCAN+U relaxation, 2 runs (spin-polarised): 19 s (8 atoms, 420 k-points, 7 steps) and 49 s (16 atoms, 480 k-points, 5 steps) on 16 vCPUs (AMD EPYC).", "r²SCAN+U single point with band energies, 3 runs (16 atoms, 480 k-points, spin-polarised): from 29 s (bands at 25 k-points) to 46 s (bands at 205 k-points) on 16 vCPUs (AMD EPYC), summing to 1.8 min.", "Together these used 2.0 vCPU-hours."]}}